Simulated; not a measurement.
{"formula": "SnTc(PO4)2", "space_group": "C2/m", "property": "magnetic ground state among collinear orders", "method": {"name": "r²SCAN", "program": "dft", "known_error": "On insulators without a U in our tests, it told rightly whether a magnet has a net moment or is an antiferromagnet in 124 of 135, missed measured ordered moments by 0.4 μB on average, and gave an order to 9 of 22 that really have none. Its competing phases and elements may have used any of our builds. Put on one zero, their energies agreed within 0.13 meV per atom in nine of ten, but about one magnetic run in fifty ended in another state."}, "notes": ["The moments are spins alone, and a site's is that within a sphere whose radius is about 0.4 of its atom's shortest bond. That holds only a third to three quarters of a 4d or 5d ion's spin.", "A label such as O1 counts that element's sites, in the structure's order.", "The values with spin–orbit coupling rest on a further run, with no atom moved and the spins started along c. All the others leave it out."], "caution": "Some of these results are doubtful; see the notes after them.", "values": {"magnetic_order": "antiferromagnetic", "kind_of_order_is_decided_in_this_method": true, "net_moment_μB_per_formula_unit": 0.0, "site_moments_μB": {"Tc": [1.67, -1.67], "O1": [0.06, -0.06], "O3": [0.03, -0.03]}, "with_spin_orbit": {"sizes_of_spin_moments_μB": {"Tc": 1.67}}, "without_it_on_the_same_k_points": {"sizes_of_spin_moments_μB": {"Tc": 1.67}}, "list_of_orders": [{"order": "the ground state's order (spins opposed in half of the Tc–Tc pairs at 4.81 Å and all at 7.40 Å)", "energy_meV_per_magnetic_atom": -21}, {"order": "spins opposed in half of the Tc–Tc pairs at 4.81 Å and none at 7.40 Å", "energy_meV_per_magnetic_atom": -16.0}, {"order": "spins opposed in all of the Tc–Tc pairs at 4.81 Å and all at 7.40 Å", "energy_meV_per_magnetic_atom": -6.8}, {"order": "spins opposed in none of the Tc–Tc pairs at 4.81 Å and all at 7.40 Å", "energy_meV_per_magnetic_atom": -5.4}, {"order": "parallel spins", "energy_meV_per_magnetic_atom": 0}]}, "structure": {"cell": {"a": 8.061, "b": 5.249, "c": 7.397, "beta": 91.91}, "sites": [["Sn", "2a", 0, 0, 0], ["Tc", "2c", 0, 0, 0.5], ["P", "4i", 0.3628, 0, 0.7171], ["O", "4i", 0.24, 0, 0.5553], ["O", "4i", 0.292, 0, 0.9029], ["O", "8j", 0.0246, 0.259, 0.3012]], "relaxed_in": "r²SCAN", "starting_structure": "a calculated one from the Alexandria database"}, "ground_state": {"method": "r²SCAN", "program": "dft", "energy_above_hull_meV_per_atom": 56}, "notes_on_the_results": {"notes": ["By their coarse meshes of k-points, the list's energies can be several meV off.", "Spins are opposed in half of the Tc–Tc pairs at 4.81 Å and in all at 5.25 Å. The spins form alternating (1 1 −1) layers, 3.8 Å apart.", "This is the lowest state found from seven collinear starts. The list's distances and energies, per Tc, are from rougher runs with fewer k-points, on the structure relaxed from parallel spins. With the full k-points, and relaxed only where that promised a gain, this state lies 21 meV per Tc below parallel spins. Relaxing this order promised next to no gain, so its structure is the one to which the parallel start relaxed. The list leaves out further states, from −1.1 up.", "Without a U, the gap in r²SCAN of a compound with moments on an open d shell can be several times too narrow."]}}